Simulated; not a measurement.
{"formula": "Ca4Pt3Ag", "space_group": "Pmm2", "property": "optical response and colour of a metal", "method": {"name": "r²SCAN", "program": "dft", "known_error": "In our tests on 21 metals, its reflectance near 633 nm missed the measured one by 4 percentage points in the median, but by 19 to 28 in copper, TiN and AuAl₂, and in an earlier test by 38 in VN."}, "notes": ["The spectrum is that of independent particles, without local fields or spin–orbit coupling. The free electrons' damping isn't calculated, but taken as 0.1 eV. The transitions between bands are smeared by 0.1 eV, and their lifetimes, which would smooth peaks and dips, are left out.", "A reflectance is a flat surface's at normal incidence, and the colour is that of its mirror reflection in daylight. They and ε are means over polarisations. The film is free-standing and has that mean ε, and the sunlight is AM1.5G. The sphere is far smaller than the wavelength, and a value for a range is a mean over photon energy.", "The lowest plasmon is taken as the first energy at which ε₁ rises through zero with an ε₂ under 2, or under 5 if that zero is sharp. The strongest peak of energy loss can lie far higher."], "values": {"unscreened_plasma_energy_of_free_electrons_eV": 3.64, "least_unscreened_plasma_energy_over_polarisations_eV": 2.82, "polarisation_of_plasmon_and_onset": "along b", "lowest_plasmon_eV": 7.08, "interband_onset_eV": null, "reflectance_percent": {"450 nm": 49, "550 nm": 46, "633 nm": 54, "650 nm": 54}, "permittivity_at_633_nm": {"ε1": -1.5, "ε2": 18}, "interband_ε2": {"0.5 eV": 9.5, "0.75 eV": 7.4, "1 eV": 18, "1.25 eV": 22, "1.5 eV": 18, "2 eV": 17, "3 eV": 10, "5 eV": 4.8}, "plasmonic_quality_−ε1/ε2_at_633_nm": 0.08, "colour_CIELAB": {"L*": 75, "a*": 4, "b*": 0, "C*": 4}, "sunlight_absorbed_by_an_opaque_piece_percent": 49, "daylight_through_a_10_nm_film_percent": 31, "width_of_hyperbolic_range_eV": 0.0, "absorption_of_a_small_sphere_in_water_um2_per_um3": {"400 to 700 nm": 19, "700 to 1350 nm": 5.7}, "mean_interband_ε2_from_800_to_2500_nm": 15}, "structure": {"cell": {"a": 3.959, "b": 4.418, "c": 10.767}, "sites": [["Ca", "1a", 0, 0, 0], ["Ca", "1b", 0, 0.5, 0.297], ["Ca", "1c", 0.5, 0, 0.5068], ["Ca", "1d", 0.5, 0.5, 0.7741], ["Pt", "1a", 0, 0, 0.725], ["Pt", "1b", 0, 0.5, 0.5672], ["Pt", "1c", 0.5, 0, 0.2215], ["Ag", "1d", 0.5, 0.5, 0.0706]], "relaxed_in": "r²SCAN", "starting_structure": "a guess, made by putting other elements into a known structure and scaling its cell"}, "ground_state": {"method": "r²SCAN", "program": "dft", "energy_above_hull_meV_per_atom": 22, "magnetic_order": "none"}, "notes_on_the_results": {"notes": ["The free electrons' plasma energy is 3.64 eV (3.7 along a, 4.3 along b and 2.8 along c). The plasmon is given for light polarised along b, where the crystal conducts best. That polarisation's ε₁ first rises through zero at 0.80 eV, but with an ε₂ of 14 that is too damped to count as a plasmon. The lowest zero that is sharp, or has little loss, is the plasmon at 7.08 eV. By axis, the lowest plasmons are: none under 8 eV (a zero at 0.81 eV is too damped) along a, 7.08 eV (a zero at 0.80 eV is too damped) along b and none under 8 eV (a zero at 0.65 eV is too damped) along c.", "Up to 8 eV, the mean ε₂ of the transitions between bands has a local peak of 22 at 1.2 eV. For light polarised along b, the ε₂ of the transitions between bands is already over 1 at 0.3 eV, the lowest energy that is looked at, so no onset is given. A clear window, in which it stays under 1 just above the plasmon, is looked for only where the plasmon lies under 5 eV.", "At 633 nm, by axis, ε is 3.3 + 17i along a, −7.1 + 19i along b and −0.77 + 18i along c. Depending on the polarisation, it reflects 48% along a, 61% along b and 53% along c, a contrast of 13 points.", "The absorption of a small sphere of it in water has no strong, clear peak between 0.5 and 5 eV, but rises to 91 μm² per μm³ by 5 eV. The sphere's plasmon needs ε₁ near −3.5 and a small ε₂.", "From 1.69 eV to 2.78 eV, ε₁ is negative for one polarisation and positive for another, and that is the widest of several such stretches. But to count as hyperbolic it has to be larger in size than ε₂ in both, and no such range is 0.05 eV wide. Within that stretch it comes nearest at 1.88 eV, where ε is 5.6 + 18i along a, −6.5 + 22i along b and 1.7 + 20i along c."]}, "run_times": {"this_property": ["r²SCAN single point with independent-particle optics (8 atoms, 336 k-points, 168-point k-mesh for the optics, 146 bands, k·p interpolation between the k-points): 2.7 min on 4 vCPUs (Intel Xeon)."]}}